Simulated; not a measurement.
{"formula": "Ti4CP2", "space_group": "Pbam", "property": "optical response and colour of a metal", "method": {"name": "r²SCAN", "program": "dft", "known_error": "In our tests on 21 metals, its reflectance near 633 nm missed the measured one by 4 percentage points in the median, but by 19 to 28 in copper, TiN and AuAl₂, and in an earlier test by 38 in VN."}, "notes": ["The spectrum is that of independent particles, without local fields or spin–orbit coupling. The free electrons' damping isn't calculated, but taken as 0.1 eV. The transitions between bands are smeared by 0.1 eV, and their lifetimes, which would smooth peaks and dips, are left out.", "A reflectance is a flat surface's at normal incidence, and the colour is that of its mirror reflection in daylight. They and ε are means over polarisations. The film is free-standing and has that mean ε, and the sunlight is AM1.5G. The sphere is far smaller than the wavelength, and a value for a range is a mean over photon energy. The dip is the lowest clear local minimum from 390 to 750 nm, and its place is only rough.", "The lowest plasmon is taken as the first energy at which ε₁ rises through zero with an ε₂ under 2, or under 5 if that zero is sharp. The strongest peak of energy loss can lie far higher. Over 8 eV ε₁ often grazes zero, so the plasmon can be many eV wide, and another zero could have counted. Its energy hasn't been tested against measurement."], "values": {"unscreened_plasma_energy_of_free_electrons_eV": 2.18, "least_unscreened_plasma_energy_over_polarisations_eV": 1.98, "polarisation_of_plasmon_and_onset": "along c", "lowest_plasmon_eV": 9.74, "interband_onset_eV": null, "reflectance_percent": {"450 nm": 39, "550 nm": 41, "633 nm": 43, "650 nm": 44}, "permittivity_at_633_nm": {"ε1": 2.9, "ε2": 13}, "dip_in_reflectance": {"wavelength_nm": 440, "reflectance_percent": 39}, "interband_ε2": {"0.5 eV": 55, "0.75 eV": 44, "1 eV": 36, "1.25 eV": 24, "1.5 eV": 20, "2 eV": 13, "3 eV": 12, "5 eV": 10}, "colour_CIELAB": {"L*": 70, "a*": 0, "b*": 2, "C*": 2}, "sunlight_absorbed_by_an_opaque_piece_percent": 50, "daylight_through_a_10_nm_film_percent": 34, "width_of_hyperbolic_range_eV": 0.0, "absorption_of_a_small_sphere_in_water_um2_per_um3": {"400 to 700 nm": 15, "700 to 1350 nm": 6.6}, "mean_interband_ε2_from_800_to_2500_nm": 34}, "structure": {"cell": {"a": 6.12, "b": 9.69, "c": 3.381}, "sites": [["Ti", "4g", 0.1204, 0.1949, 0], ["Ti", "4h", 0.216, 0.9449, 0.5], ["C", "2a", 0, 0, 0], ["P", "4h", 0.0844, 0.675, 0.5]], "relaxed_in": "r²SCAN", "starting_structure": "a calculated one from the Alexandria database"}, "ground_state": {"method": "r²SCAN", "program": "dft", "energy_above_hull_meV_per_atom": 56, "magnetic_order": "none"}, "notes_on_the_results": {"notes": ["The free electrons' plasma energy is 2.18 eV (2.0 along a, 2.1 along b and 2.4 along c). The plasmon is given for light polarised along c, where the crystal conducts best. That polarisation's ε₁ first rises through zero at 0.64 eV, but with an ε₂ of 43 that is too damped to count as a plasmon. The lowest zero that is sharp, or has little loss, is the plasmon at 9.74 eV.", "Up to 8 eV, the mean ε₂ of the transitions between bands has a local peak of 14 at 3.4 eV. For light polarised along c, the ε₂ of the transitions between bands is already over 1 at 0.3 eV, the lowest energy that is looked at, so no onset is given. A clear window, in which it stays under 1 just above the plasmon, is looked for only where the plasmon lies under 5 eV.", "At 633 nm, depending on the polarisation, it reflects 44% along a, 47% along b and 38% along c, a contrast of 9 points.", "The absorption of a small sphere of it in water has no strong, clear peak between 0.5 and 5 eV, but rises to 40 μm² per μm³ by 5 eV. The sphere's plasmon needs ε₁ near −3.5 and a small ε₂.", "From 0.75 eV to 1.80 eV, ε₁ is negative for one polarisation and positive for another, and that is the widest of several such stretches. But to count as hyperbolic it has to be larger in size than ε₂ in both, and no such range is 0.05 eV wide. Within that stretch it comes nearest at 1.02 eV, where ε is −3.4 + 37i along a, 4.7 + 37i along b and −4.4 + 32i along c."]}, "run_times": {"this_property": ["r²SCAN single point with independent-particle optics (14 atoms, 270 k-points, 135-point k-mesh for the optics, 166 bands, k·p interpolation between the k-points): 2.6 min on 4 vCPUs (Intel Xeon)."]}}